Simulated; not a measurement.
{"formula": "YWB3", "space_group": "P2_1/m", "property": "electric field gradients and quadrupole couplings", "method": {"name": "r²SCAN", "program": "dft", "known_error": "In our tests on 74 crystals, 83 quadrupole couplings of various elements lay typically 10% from the measured ones, and within 25% four times in five, though small ones can be far off."}, "notes": ["The gradients are for atoms at rest. Vzz is the tensor's principal value of largest size. A coupling is the size of eQVzz/h, for the isotope's tabulated quadrupole moment Q (Stone, IAEA, INDC(NDS)-0833, 2021). A site's number counts its element's sites in the structure's order.", "Spin–orbit coupling is left out, which can move the gradients at and beside W. In our tests it moved some heavy elements' by next to nothing, and Bi's in Bi₂Se₃ by over half.", "We haven't compared a gradient at W with measurement, so the known error doesn't cover it."], "caution": "Some of these results are doubtful; see the notes after them.", "values": {"sites": {"Y": {"Vzz_1e21_V_per_m2": 4.47, "asymmetry": 0.27}, "W": {"Vzz_1e21_V_per_m2": -10.6, "asymmetry": 0.55}, "B1": {"Vzz_1e21_V_per_m2": 0.93, "asymmetry": 0.69, "Vzz_axis": "at 65° to its shortest bond (to B)", "isotope": "11B", "quadrupole_coupling_size_MHz": 0.911, "highest_NQR_line_MHz": 0.491}, "B2": {"Vzz_1e21_V_per_m2": -0.28, "asymmetry": 0.46, "Vzz_axis": "at 39° to its shortest bond (to B)", "isotope": "11B", "quadrupole_coupling_size_MHz": 0.276, "highest_NQR_line_MHz": 0.143}, "B3": {"Vzz_1e21_V_per_m2": -0.25, "asymmetry": 0.28, "Vzz_axis": "at 41° to its shortest bond (to B)", "isotope": "11B", "quadrupole_coupling_size_MHz": 0.247, "highest_NQR_line_MHz": 0.125}}}, "structure": {"cell": {"a": 5.438, "b": 3.159, "c": 6.831, "beta": 102.42}, "sites": [["Y", "2e", 0.1729, 0.25, 0.2078], ["W", "2e", 0.313, 0.25, 0.7195], ["B", "2e", 0.5847, 0.25, 0.0255], ["B", "2e", 0.5877, 0.25, 0.5052], ["B", "2e", 0.9166, 0.25, 0.5072]], "relaxed_in": "r²SCAN", "starting_structure": "a calculated one, made by putting other elements into a structure from the Materials Project or the Crystallography Open Database and relaxing it with the learned potential PET-OMat"}, "ground_state": {"method": "r²SCAN", "program": "dft", "energy_above_hull_meV_per_atom": 0, "magnetic_order": "none"}, "notes_on_the_results": {"notes": ["By Löwdin's projections, B1's p orbital along the axis of Vzz holds 0.83 electrons, and the two across it 0.90 each on average; B2's p orbital along the axis of Vzz holds 0.90 electrons, and the two across it 0.84 each on average; B3's p orbital along the axis of Vzz holds 0.91 electrons, and the two across it 0.85 each on average. These counts move charge from anions to cations, so they compare only between sites with like neighbours, and to about 0.03 electron. In our tests an imbalance of under 0.2 electron followed the gradient poorly.", "At Y and W, a coarser mesh of k-points may change the gradient by up to a quarter, or by 0.04 × 10²¹ V/m² where it is small."]}, "run_times": {"this_property": ["r²SCAN single point with electric field gradients, 2 runs (10 atoms): 13 s (1,560 k-points) and 29 s (3,240 k-points) on 16 vCPUs (AMD EPYC).", "r²SCAN single point (10 atoms, 792 k-points): 11 s on 16 vCPUs (AMD EPYC).", "Together these used 14 vCPU-minutes."]}}